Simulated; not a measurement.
{"material": "I4/mcm CuAl₂(110) on Fd-3m YPt₂(111)", "family": "joints between two conductors", "design": {"substrate": "YPt2", "film": "CuAl2", "fit": 1}, "method": "One abrupt interface between two stoichiometric slabs in vacuum, at 0 K, with the film strained to the substrate. Indices are on the axes of each space group's standard setting. Each crystal was relaxed beforehand in r²SCAN+rVV10 in VASP. The learned potential PET-MAD ranked its faces and endings, and with D3 chose the arrangement, and but for magnetic metals and some other magnets set the film's thinning and inner displacements and each slab's far face, which DFT holds as they are. r²SCAN+rVV10 in our DFT code (PAW, 480 eV, dipole correction) relaxed up to 6 Å on each side of the interface, and the same atoms of each slab alone, for up to three pairs of endings. The values are those of the pair with the highest work of separation less the cost of its two cuts, which is the potential's less what the bare slabs gain in DFT.", "check_against_measurements": {"summary": "The works were compared with published values for 30 pairs. The 6 pairs of solid elements, whose values rest on estimated surface energies, were 0.27 J/m² off (root mean square), but the 24 of a metal on a carbide, nitride or boride, mostly measured as liquid drops and then raised by 28% (the median by which the solid metals' calculated surface energies exceed their liquids' measured surface tensions), were 1.3 J/m² too high on average, and their differences hardly beat predicting none (1.15 against 1.26 J/m²). The work functions of 41 faces, nearly all of elements, were 0.31 eV off, and 0.11 eV too low on average. Works between other compounds, and the distance, are unchecked. About a fifth of the library was added after this comparison: most of its magnets, ordered alloys and semimetals, every crystal of over 24 atoms, and those with Pr, Nd or a noble gas.", "properties": {"work of separation": {"bar": "missed, with an error in a change of 1.18 J/m², against a bar of 0.45 and 1.44 for predicting no change", "least_change_taken_as_resolved": "1.45 J/m²"}, "contact potential": {"bar": "missed, with an error in a change of 0.41 eV, against a bar of 0.30 and 0.82 for predicting no change", "least_change_taken_as_resolved": "0.45 eV"}}}, "warnings": ["Nothing tests how far the two crystals would react in time, or whether this interface could be grown. Other faces, endings or oxygen contents can give very different values."], "substrate": {"formula": "YPt2", "space_group": "Fd-3m", "lattice_lengths_A": [7.633, 7.633, 7.633], "face": "(111)", "cells_in_the_ending": 1, "outer_planes_before_relaxing": "Pt₃, Y at 1.7 Å, Pt at 2.2 Å, Y at 2.8 Å", "on_the_relaxed_bare_face": "each element's outermost atom lies at a depth of 0.0 Å for Pt and 1.2 Å for Y", "bare_work_function_eV": 4.93}, "film": {"formula": "CuAl2", "space_group": "I4/mcm", "lattice_lengths_A": [5.99, 5.99, 4.791], "face": "(110)", "cells_in_the_ending": 1, "outer_planes_before_relaxing": "Al₂, Al at 1.3 Å, Cu₂ at 2.1 Å, Al at 2.9 Å", "on_the_relaxed_bare_face": "each element's outermost atom lies at a depth of 0.0 Å for Al and 2.2 Å for Cu", "note": "The lattice lengths are the unstrained crystal's, and the bare levels the strained film's.", "bare_work_function_eV": 4.47}, "fit": "4 cells of CuAl₂(110) on 3 of YPt₂(111), with [1-11] along [1-21], in 75.7 Å² and 126 atoms; the film is strained by −2.5% and −4.4% in the plane and +2.8% along its normal", "values": {"work_of_separation_J_per_m2": 3.39, "shortest_distance_across_A": 2.43, "contact_potential_eV": -0.46}, "standard_errors": {}, "definitions": {"work_of_separation_J_per_m2": "The energy to part the interface into two relaxed slabs, with the film still strained.", "shortest_distance_across_A": "The shortest distance between an atom of the substrate and one of the film.", "contact_potential_eV": "The film's work function less the substrate's, on the bare faces that join."}, "search": ["the learned potential PET-MAD, with D3's dispersion, relaxed 48 placings of 6 pairs of endings, and has a work of separation of 3.83 J/m² for this one", "YPt₂ ends, before relaxing and in one cell of its face, in Pt₃, Y at 1.7 Å, Pt at 2.2 Å, Y at 2.8 Å", "CuAl₂ ends, before relaxing and in one cell of its face, in Al₂, Al at 1.3 Å, Cu₂ at 2.1 Å, Al at 2.9 Å"], "other_endings": ["in the same DFT with CuAl₂ ending in Al, Cu₂ at 0.8 Å, Al at 1.5 Å, Al₂ at 2.9 Å, which ranks 0.21 J/m² behind: contact potential −0.53 eV and work of separation 3.18 J/m², with a bare work function of 4.40 eV for CuAl₂ and Al–Pt nearest across (its joined cell's furthest atom, of Pt, moved 0.60 Å)", "in the same DFT with YPt₂ ending in Y, Pt₃ at 1.7 Å and CuAl₂ ending in Al, Cu₂ at 0.8 Å, Al at 1.5 Å, Al₂ at 2.9 Å, which ranks 0.58 J/m² behind: contact potential +1.74 eV and work of separation 2.84 J/m², with a bare work function of 2.65 eV for YPt₂, a bare work function of 4.40 eV for CuAl₂ and Al–Pt nearest across (its joined cell's furthest atom, of Al, moved 3.62 Å; less sure, for a rearranged joined cell and the start of a reaction or of mixing)"], "bonding": "shortest distance across 2.43 Å (Al–Pt, the film's atom first); contacts within 1.17 times their covalent radii and 0.7 Å of both atoms' shortest: Al–Pt 27.7 per nm² at 2.43–2.86 Å", "structure": {"cell_A": [[0.0, 9.348, 0.0], [-8.096, -4.674, 0.0], [0.0, 0.0, 38.4]], "symbols": "Y Pt Y Pt Pt Pt Y Pt Y Pt Pt Pt Y Pt Y Pt Pt Pt Y Pt Y Pt Pt Pt Y Pt Y Pt Pt Pt Y Pt Y Pt Pt Pt Y Pt Y Pt Pt Pt Y Pt Y Pt Pt Pt Y Pt Y Pt Pt Pt Al Cu Cu Al Al Al Al Cu Cu Al Al Al Al Cu Cu Al Al Al Al Cu Cu Al Al Al Al Cu Cu Al Al Al Al Cu Cu Al Al Al Al Cu Cu Al Al Al Al Cu Cu Al Al Al Al Cu Cu Al Al Al Al Cu Cu Al Al Al Al Cu Cu Al Al Al Al Cu Cu Al Al Al", "substrate_atoms": 54, "positions_from_the_learned_potential_A": [[-5.39, 0.0, 6.93], [-5.4, 3.11, 7.28], [-2.7, 1.56, 8.07], [-6.75, 3.89, 9.56], [-4.06, 3.9, 9.56], [-5.39, 1.56, 9.57], [-2.7, 1.56, 11.3], [-5.4, -0.0, 11.76], [-5.4, 3.12, 12.31], [-1.35, 0.79, 13.92], [-4.06, 0.78, 13.93], [-2.71, 3.13, 14.01], [-5.41, 3.11, 15.59], [-2.69, 1.41, 16.12], [-5.41, 0.0, 17.03], [-4.09, 2.35, 18.23], [-1.37, 2.34, 18.26], [-2.78, -0.01, 18.5], [-8.09, 4.67, 6.93], [-0.01, 3.11, 7.28], [-5.39, 6.23, 8.07], [-1.35, 3.89, 9.56], [-6.76, -0.77, 9.56], [-8.09, -3.11, 9.57], [-5.4, -3.11, 11.3], [0.0, 0.0, 11.76], [0.0, 3.12, 12.31], [-4.05, 5.46, 14.0], [-6.75, 5.44, 13.93], [-5.41, -1.55, 13.93], [-8.09, -1.56, 15.6], [-5.52, -3.04, 16.12], [-0.01, 9.33, 17.02], [-6.8, -2.4, 18.49], [-4.05, 6.99, 18.25], [-5.41, 4.64, 18.23], [-2.69, 4.67, 6.93], [-2.71, 7.78, 7.28], [-8.09, 1.56, 8.07], [-4.05, -0.79, 9.56], [-1.36, -0.77, 9.56], [-2.69, 6.24, 9.57], [-8.09, 1.56, 11.3], [-2.7, 4.67, 11.76], [-2.7, 7.79, 12.31], [-6.75, 0.78, 13.91], [-1.36, 5.45, 14.02], [-0.02, 7.8, 13.92], [-2.7, -1.55, 15.6], [-7.93, 1.65, 16.12], [-2.72, 4.66, 16.94], [-1.38, 7.01, 18.19], [-6.84, 2.28, 18.61], [-0.02, 4.65, 18.19], [-1.87, 5.15, 31.47], [-3.9, 6.31, 30.92], [-1.87, 7.48, 30.92], [-3.9, 3.98, 30.13], [-2.54, 6.3, 28.77], [-1.2, 4.0, 28.77], [-3.89, 3.98, 27.44], [-1.87, 7.49, 26.61], [-3.89, 6.32, 26.61], [-1.87, 5.15, 25.78], [-4.55, 5.12, 24.46], [-3.24, 2.85, 24.46], [-1.87, 5.15, 23.12], [-3.91, 6.36, 22.34], [-1.88, 7.47, 22.26], [-3.87, 3.99, 21.35], [-2.6, 6.22, 20.19], [-1.31, 3.98, 20.19], [-1.87, 0.47, 31.47], [-3.9, 1.64, 30.92], [-1.87, 2.81, 30.92], [-3.9, -0.7, 30.13], [-2.54, 1.63, 28.77], [-1.2, -0.68, 28.77], [-3.89, -0.69, 27.44], [-1.87, 2.81, 26.61], [-3.89, 1.64, 26.61], [-1.87, 0.47, 25.78], [-4.56, 0.44, 24.46], [-3.23, -1.83, 24.46], [-1.91, 0.44, 23.11], [-3.9, 1.64, 22.36], [-1.85, 2.78, 22.34], [-3.87, -0.71, 21.02], [-2.57, 1.64, 20.3], [-1.15, 8.59, 20.15], [-5.92, 2.81, 31.47], [-7.94, 3.98, 30.92], [-5.92, 5.14, 30.92], [-7.94, 1.64, 30.13], [-6.58, 3.96, 28.77], [-5.25, 1.66, 28.77], [-7.94, 1.64, 27.44], [-5.92, 5.15, 26.61], [-7.94, 3.98, 26.61], [-5.92, 2.81, 25.78], [-0.51, 7.45, 24.45], [-7.29, 0.5, 24.45], [-5.98, 2.78, 23.09], [-7.97, 4.0, 22.3], [-5.93, 5.15, 22.36], [-7.96, 1.63, 21.1], [-6.59, 4.02, 20.29], [-5.21, 1.63, 20.28], [-5.92, -1.87, 31.47], [-7.94, -0.7, 30.92], [-5.92, 0.47, 30.92], [-7.94, -3.03, 30.13], [-6.58, -0.71, 28.77], [-5.25, -3.02, 28.77], [-7.94, -3.03, 27.44], [-5.92, 0.47, 26.61], [-7.94, -0.69, 26.61], [-5.92, -1.86, 25.78], [-0.5, 2.79, 24.46], [-7.3, -4.17, 24.47], [-5.97, -1.87, 23.11], [-7.96, -0.69, 22.26], [-5.92, 0.44, 22.3], [-7.95, -3.0, 21.03], [-6.62, -0.62, 20.15], [-5.26, 6.3, 20.29]], "relaxed_positions_A": [[-5.39, 0.0, 6.93], [-5.4, 3.11, 7.28], [-2.7, 1.56, 8.07], [-6.75, 3.89, 9.56], [-4.06, 3.9, 9.56], [-5.39, 1.56, 9.57], [-2.7, 1.56, 11.3], [-5.4, 0.0, 11.76], [-5.4, 3.12, 12.31], [-1.35, 0.78, 13.91], [-4.06, 0.78, 13.93], [-2.71, 3.12, 14.05], [-5.42, 3.1, 15.58], [-2.69, 1.37, 16.14], [-5.41, -0.0, 17.01], [-4.1, 2.33, 18.23], [-1.38, 2.34, 18.26], [-2.79, -0.02, 18.57], [-8.09, 4.67, 6.93], [-0.01, 3.11, 7.28], [-5.39, 6.23, 8.07], [-1.35, 3.89, 9.56], [-6.76, -0.77, 9.56], [-8.09, -3.11, 9.57], [-5.4, -3.11, 11.3], [0.0, 0.0, 11.76], [0.0, 3.12, 12.31], [-4.04, 5.46, 14.03], [-6.75, 5.43, 13.93], [-5.41, -1.56, 13.93], [-8.1, -1.56, 15.61], [-5.55, -3.03, 16.14], [-0.01, 9.33, 17.02], [-6.8, -2.42, 18.56], [-4.05, 6.97, 18.25], [-5.41, 4.62, 18.22], [-2.69, 4.67, 6.93], [-2.71, 7.78, 7.28], [-8.09, 1.56, 8.07], [-4.05, -0.79, 9.56], [-1.36, -0.77, 9.56], [-2.69, 6.24, 9.57], [-8.09, 1.56, 11.3], [-2.7, 4.67, 11.76], [-2.7, 7.79, 12.31], [-6.75, 0.77, 13.91], [-1.35, 5.44, 14.04], [-0.03, 7.79, 13.93], [-2.7, -1.57, 15.61], [-7.91, 1.65, 16.13], [-2.74, 4.64, 16.93], [-1.38, 7.0, 18.18], [-6.85, 2.27, 18.69], [-0.02, 4.64, 18.19], [-1.86, 5.15, 31.55], [-3.88, 6.32, 31.0], [-1.86, 7.49, 31.01], [-3.88, 3.98, 30.21], [-2.52, 6.31, 28.85], [-1.19, 4.0, 28.85], [-3.88, 3.99, 27.52], [-1.86, 7.49, 26.69], [-3.88, 6.32, 26.69], [-1.86, 5.15, 25.86], [-4.54, 5.12, 24.54], [-3.23, 2.85, 24.53], [-1.84, 5.17, 23.17], [-3.88, 6.37, 22.38], [-1.85, 7.49, 22.32], [-3.85, 4.01, 21.42], [-2.58, 6.25, 20.22], [-1.28, 3.99, 20.23], [-1.86, 0.48, 31.55], [-3.88, 1.64, 31.0], [-1.86, 2.81, 31.01], [-3.88, -0.69, 30.21], [-2.52, 1.63, 28.85], [-1.19, -0.67, 28.85], [-3.88, -0.69, 27.52], [-1.86, 2.82, 26.69], [-3.88, 1.65, 26.69], [-1.86, 0.48, 25.86], [-4.54, 0.45, 24.54], [-3.22, -1.84, 24.53], [-1.88, 0.46, 23.17], [-3.88, 1.64, 22.41], [-1.83, 2.8, 22.39], [-3.85, -0.68, 21.13], [-2.54, 1.66, 20.33], [-1.11, 8.58, 20.18], [-5.91, 2.81, 31.55], [-7.93, 3.98, 31.0], [-5.91, 5.15, 31.01], [-7.93, 1.64, 30.21], [-6.57, 3.97, 28.85], [-5.24, 1.66, 28.85], [-7.93, 1.65, 27.52], [-5.9, 5.15, 26.69], [-7.93, 3.99, 26.69], [-5.9, 2.82, 25.86], [-0.49, 7.47, 24.51], [-7.28, 0.51, 24.51], [-5.94, 2.8, 23.15], [-7.95, 4.02, 22.34], [-5.91, 5.16, 22.41], [-7.93, 1.65, 21.21], [-6.55, 4.04, 20.33], [-5.17, 1.64, 20.33], [-5.91, -1.86, 31.55], [-7.93, -0.69, 31.0], [-5.91, 0.48, 31.01], [-7.93, -3.03, 30.21], [-6.57, -0.7, 28.85], [-5.24, -3.01, 28.85], [-7.93, -3.03, 27.52], [-5.9, 0.48, 26.69], [-7.93, -0.69, 26.69], [-5.9, -1.86, 25.86], [-0.49, 2.8, 24.53], [-7.28, -4.17, 24.54], [-5.95, -1.87, 23.17], [-7.94, -0.67, 22.32], [-5.89, 0.45, 22.35], [-7.91, -2.99, 21.13], [-6.62, -0.6, 20.19], [-5.23, 6.31, 20.32]], "largest_force_eV_per_A": 0.029}, "run_times": ["structure search with the learned potential PET-MAD and D3 (126 atoms): 481 s on 16 vCPUs (AMD EPYC).", "r²SCAN+rVV10 relaxation of a slab in our DFT code, 7 runs (54 to 126 atoms): 40 to 463 s each on 16 vCPUs (AMD EPYC, Intel Xeon).", "r²SCAN+rVV10 single point of a slab in our DFT code, 7 runs (54 to 126 atoms): 53 to 465 s each on 16 vCPUs (AMD EPYC, Intel Xeon)."]}